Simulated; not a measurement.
{"series": "on α-cristobalite SiO₂(101) with 4.9 single silanols per nm²: first M(C₅H₅)₃ binds at O–H and loses Cp as CpH; and in this step O₃ adds across a C–C bond of the grafted group's Cp", "what_changes": "the central atom M", "about": "These values are gathered from the members' own records, and the series may have further members that aren't given here. A pair of members is compared in the methods that have both. The methods disagree on it if two put it in opposite orders, each by more than any stated margin, and it's otherwise too close to tell if one is within that margin. Signs are counted likewise. A percentage is null where the mean size is within the margin. Agreement between methods doesn't show that they're right.", "quantities": [{"quantity": "the barrier from the lowest earlier minimum on the surface to the saddle, in eV", "methods_and_checks": ["Plane-wave PAW DFT on slabs in the DFT code, with no zero-point terms. A learned potential proposed the structures, r²SCAN+rVV10 converged them, and any other method is a single point on those. This sort of step hasn't been checked against measurements. Where 17 of our saddles' energies from the gas were set against experiments, mostly for small molecules on silicon and metals, r²SCAN+rVV10 was off by 0.38 eV on average (70% of their mean size), and too low in 16. On the same structures the error was 0.30 eV (55%) in rev-vdW-DF2, 0.28 eV (51%) in RPBE. RPBE has no dispersion term, so can put a state that dispersion binds, as it does a large adsorbed molecule, far too high. The methods' agreement is therefore also counted without it."], "members": [{"member": "La", "note": "Other bonds changed too, so its value isn't this step's."}, {"member": "Sc", "note": "Its own record lists a doubt.", "r²SCAN+rVV10": 0.21, "HSE06-D3(BJ)": 0.21, "rev-vdW-DF2": 0.23, "RPBE": 0.4}, {"member": "Y", "note": "Its own record lists a doubt.", "r²SCAN+rVV10": 0.16, "HSE06-D3(BJ)": 0.21, "rev-vdW-DF2": 0.17, "RPBE": 0.33}], "agreement": {"margin": 0.03, "all methods but RPBE": {"on_each_member's_sign": {"agree": 2, "disagree": 0}, "on_each_pair's_order": {"agree": 0, "disagree": 0, "too_close_to_tell": 1}}, "all methods": {"on_each_member's_sign": {"agree": 2, "disagree": 0}, "on_each_pair's_order": {"agree": 0, "disagree": 0, "too_close_to_tell": 1}}, "HSE06-D3(BJ) against r²SCAN+rVV10": {"on_each_member's_sign": {"agree": 2, "disagree": 0}, "on_each_pair's_order": {"agree": 0, "disagree": 0, "too_close_to_tell": 1}, "mean_difference": 0.025, "mean_absolute_difference_as_percent_of_the_mean_size": 13.5, "mean_absolute_difference_in_changes_between_members_as_percent_of_their_mean_size": 100.0}, "rev-vdW-DF2 against r²SCAN+rVV10": {"on_each_member's_sign": {"agree": 2, "disagree": 0}, "on_each_pair's_order": {"agree": 1, "disagree": 0}, "mean_difference": 0.015, "mean_absolute_difference_as_percent_of_the_mean_size": 8.1, "mean_absolute_difference_in_changes_between_members_as_percent_of_their_mean_size": 20.0}, "RPBE against r²SCAN+rVV10": {"on_each_member's_sign": {"agree": 2, "disagree": 0}, "on_each_pair's_order": {"agree": 1, "disagree": 0}, "mean_difference": 0.18, "mean_absolute_difference_as_percent_of_the_mean_size": 97.3, "mean_absolute_difference_in_changes_between_members_as_percent_of_their_mean_size": 40.0}}}, {"quantity": "the largest rise on the whole way from the reactants to the products, any desorption included, in eV", "methods_and_checks": ["Plane-wave PAW DFT on slabs in the DFT code, with no zero-point terms. A learned potential proposed the structures, r²SCAN+rVV10 converged them, and any other method is a single point on those. This sort of step hasn't been checked against measurements. Where 17 of our saddles' energies from the gas were set against experiments, mostly for small molecules on silicon and metals, r²SCAN+rVV10 was off by 0.38 eV on average (70% of their mean size), and too low in 16. On the same structures the error was 0.30 eV (55%) in rev-vdW-DF2, 0.28 eV (51%) in RPBE. RPBE has no dispersion term, so can put a state that dispersion binds, as it does a large adsorbed molecule, far too high. The methods' agreement is therefore also counted without it."], "members": [{"member": "La", "note": "Other bonds changed too, so its value isn't this step's."}, {"member": "Sc", "note": "Its own record lists a doubt.", "r²SCAN+rVV10": 0.21, "HSE06-D3(BJ)": 0.21, "rev-vdW-DF2": 0.23, "RPBE": 0.4}, {"member": "Y", "note": "Its own record lists a doubt.", "r²SCAN+rVV10": 0.16, "HSE06-D3(BJ)": 0.21, "rev-vdW-DF2": 0.17, "RPBE": 0.33}], "agreement": {"margin": 0.03, "all methods but RPBE": {"on_each_member's_sign": {"agree": 2, "disagree": 0}, "on_each_pair's_order": {"agree": 0, "disagree": 0, "too_close_to_tell": 1}}, "all methods": {"on_each_member's_sign": {"agree": 2, "disagree": 0}, "on_each_pair's_order": {"agree": 0, "disagree": 0, "too_close_to_tell": 1}}, "HSE06-D3(BJ) against r²SCAN+rVV10": {"on_each_member's_sign": {"agree": 2, "disagree": 0}, "on_each_pair's_order": {"agree": 0, "disagree": 0, "too_close_to_tell": 1}, "mean_difference": 0.025, "mean_absolute_difference_as_percent_of_the_mean_size": 13.5, "mean_absolute_difference_in_changes_between_members_as_percent_of_their_mean_size": 100.0}, "rev-vdW-DF2 against r²SCAN+rVV10": {"on_each_member's_sign": {"agree": 2, "disagree": 0}, "on_each_pair's_order": {"agree": 1, "disagree": 0}, "mean_difference": 0.015, "mean_absolute_difference_as_percent_of_the_mean_size": 8.1, "mean_absolute_difference_in_changes_between_members_as_percent_of_their_mean_size": 20.0}, "RPBE against r²SCAN+rVV10": {"on_each_member's_sign": {"agree": 2, "disagree": 0}, "on_each_pair's_order": {"agree": 1, "disagree": 0}, "mean_difference": 0.18, "mean_absolute_difference_as_percent_of_the_mean_size": 97.3, "mean_absolute_difference_in_changes_between_members_as_percent_of_their_mean_size": 40.0}}}, {"quantity": "the saddle's energy from the gas, in eV", "methods_and_checks": ["Plane-wave PAW DFT on slabs in the DFT code, with no zero-point terms. A learned potential proposed the structures, r²SCAN+rVV10 converged them, and any other method is a single point on those. This sort of step hasn't been checked against measurements. Where 17 of our saddles' energies from the gas were set against experiments, mostly for small molecules on silicon and metals, r²SCAN+rVV10 was off by 0.38 eV on average (70% of their mean size), and too low in 16. On the same structures the error was 0.30 eV (55%) in rev-vdW-DF2, 0.28 eV (51%) in RPBE. RPBE has no dispersion term, so can put a state that dispersion binds, as it does a large adsorbed molecule, far too high. The methods' agreement is therefore also counted without it."], "members": [{"member": "La", "note": "Its own record lists a doubt.", "r²SCAN+rVV10": -0.25, "HSE06-D3(BJ)": 0.05, "rev-vdW-DF2": -0.25, "RPBE": 0.33}, {"member": "Sc", "note": "Its own record lists a doubt.", "r²SCAN+rVV10": -0.44, "HSE06-D3(BJ)": -0.08, "rev-vdW-DF2": -0.43, "RPBE": 0.17}, {"member": "Y", "note": "Its own record lists a doubt.", "r²SCAN+rVV10": -0.46, "HSE06-D3(BJ)": -0.07, "rev-vdW-DF2": -0.43, "RPBE": 0.12}], "agreement": {"margin": 0.03, "all methods but RPBE": {"on_each_member's_sign": {"agree": 2, "disagree": 1}, "on_each_pair's_order": {"agree": 2, "disagree": 0, "too_close_to_tell": 1}}, "all methods": {"on_each_member's_sign": {"agree": 0, "disagree": 3}, "on_each_pair's_order": {"agree": 2, "disagree": 0, "too_close_to_tell": 1}}, "HSE06-D3(BJ) against r²SCAN+rVV10": {"on_each_member's_sign": {"agree": 2, "disagree": 1}, "on_each_pair's_order": {"agree": 2, "disagree": 0, "too_close_to_tell": 1}, "mean_difference": 0.35, "mean_absolute_difference_as_percent_of_the_mean_size": 91.3, "mean_absolute_difference_in_changes_between_members_as_percent_of_their_mean_size": 42.9}, "rev-vdW-DF2 against r²SCAN+rVV10": {"on_each_member's_sign": {"agree": 3, "disagree": 0}, "on_each_pair's_order": {"agree": 2, "disagree": 0, "too_close_to_tell": 1}, "mean_difference": 0.0133, "mean_absolute_difference_as_percent_of_the_mean_size": 3.5, "mean_absolute_difference_in_changes_between_members_as_percent_of_their_mean_size": 14.3}, "RPBE against r²SCAN+rVV10": {"on_each_member's_sign": {"agree": 0, "disagree": 3}, "on_each_pair's_order": {"agree": 2, "disagree": 0, "too_close_to_tell": 1}, "mean_difference": 0.59, "mean_absolute_difference_as_percent_of_the_mean_size": 153.9, "mean_absolute_difference_in_changes_between_members_as_percent_of_their_mean_size": 14.3}}}, {"quantity": "the adsorption energy, in eV", "methods_and_checks": ["Plane-wave PAW DFT on slabs in the DFT code, with no zero-point terms. A learned potential proposed the structures, r²SCAN+rVV10 converged them, and any other method is a single point on those. This sort of step hasn't been checked against measurements. Where 17 of our saddles' energies from the gas were set against experiments, mostly for small molecules on silicon and metals, r²SCAN+rVV10 was off by 0.38 eV on average (70% of their mean size), and too low in 16. On the same structures the error was 0.30 eV (55%) in rev-vdW-DF2, 0.28 eV (51%) in RPBE. RPBE has no dispersion term, so can put a state that dispersion binds, as it does a large adsorbed molecule, far too high. The methods' agreement is therefore also counted without it."], "members": [{"member": "La", "note": "Its own record lists a doubt.", "r²SCAN+rVV10": -0.55, "HSE06-D3(BJ)": -0.06, "rev-vdW-DF2": -0.49, "RPBE": 0.05}, {"member": "Sc", "note": "Its own record lists a doubt.", "r²SCAN+rVV10": -0.66, "HSE06-D3(BJ)": -0.29, "rev-vdW-DF2": -0.66, "RPBE": -0.23}, {"member": "Y", "note": "Its own record lists a doubt.", "r²SCAN+rVV10": -0.62, "HSE06-D3(BJ)": -0.29, "rev-vdW-DF2": -0.61, "RPBE": -0.2}], "agreement": {"margin": 0.03, "all methods but RPBE": {"on_each_member's_sign": {"agree": 3, "disagree": 0}, "on_each_pair's_order": {"agree": 2, "disagree": 0, "too_close_to_tell": 1}}, "all methods": {"on_each_member's_sign": {"agree": 2, "disagree": 1}, "on_each_pair's_order": {"agree": 2, "disagree": 0, "too_close_to_tell": 1}}, "HSE06-D3(BJ) against r²SCAN+rVV10": {"on_each_member's_sign": {"agree": 3, "disagree": 0}, "on_each_pair's_order": {"agree": 2, "disagree": 0, "too_close_to_tell": 1}, "mean_difference": 0.397, "mean_absolute_difference_as_percent_of_the_mean_size": 65.0, "mean_absolute_difference_in_changes_between_members_as_percent_of_their_mean_size": 145.5}, "rev-vdW-DF2 against r²SCAN+rVV10": {"on_each_member's_sign": {"agree": 3, "disagree": 0}, "on_each_pair's_order": {"agree": 3, "disagree": 0}, "mean_difference": 0.0233, "mean_absolute_difference_as_percent_of_the_mean_size": 3.8, "mean_absolute_difference_in_changes_between_members_as_percent_of_their_mean_size": 54.5}, "RPBE against r²SCAN+rVV10": {"on_each_member's_sign": {"agree": 2, "disagree": 1}, "on_each_pair's_order": {"agree": 2, "disagree": 0, "too_close_to_tell": 1}, "mean_difference": 0.483, "mean_absolute_difference_as_percent_of_the_mean_size": 79.2, "mean_absolute_difference_in_changes_between_members_as_percent_of_their_mean_size": 163.6}}}, {"quantity": "the reaction energy, in eV", "methods_and_checks": ["Plane-wave PAW DFT on slabs in the DFT code, with no zero-point terms. A learned potential proposed the structures, r²SCAN+rVV10 converged them, and any other method is a single point on those. This sort of step hasn't been checked against measurements. Where 17 of our saddles' energies from the gas were set against experiments, mostly for small molecules on silicon and metals, r²SCAN+rVV10 was off by 0.38 eV on average (70% of their mean size), and too low in 16. On the same structures the error was 0.30 eV (55%) in rev-vdW-DF2, 0.28 eV (51%) in RPBE. RPBE has no dispersion term, so can put a state that dispersion binds, as it does a large adsorbed molecule, far too high. The methods' agreement is therefore also counted without it."], "members": [{"member": "La", "note": "Its own record lists a doubt.", "r²SCAN+rVV10": -1.07, "HSE06-D3(BJ)": -1.13, "rev-vdW-DF2": -0.91, "RPBE": -0.13}, {"member": "Sc", "note": "Its own record lists a doubt.", "r²SCAN+rVV10": -1.34, "HSE06-D3(BJ)": -1.49, "rev-vdW-DF2": -1.15, "RPBE": -0.73}, {"member": "Y", "note": "Its own record lists a doubt.", "r²SCAN+rVV10": -1.17, "HSE06-D3(BJ)": -1.17, "rev-vdW-DF2": -0.96, "RPBE": -0.32}], "agreement": {"margin": 0.03, "all methods but RPBE": {"on_each_member's_sign": {"agree": 3, "disagree": 0}, "on_each_pair's_order": {"agree": 3, "disagree": 0}}, "all methods": {"on_each_member's_sign": {"agree": 3, "disagree": 0}, "on_each_pair's_order": {"agree": 3, "disagree": 0}}, "HSE06-D3(BJ) against r²SCAN+rVV10": {"on_each_member's_sign": {"agree": 3, "disagree": 0}, "on_each_pair's_order": {"agree": 3, "disagree": 0}, "mean_difference": -0.07, "mean_absolute_difference_as_percent_of_the_mean_size": 5.9, "mean_absolute_difference_in_changes_between_members_as_percent_of_their_mean_size": 55.6}, "rev-vdW-DF2 against r²SCAN+rVV10": {"on_each_member's_sign": {"agree": 3, "disagree": 0}, "on_each_pair's_order": {"agree": 3, "disagree": 0}, "mean_difference": 0.187, "mean_absolute_difference_as_percent_of_the_mean_size": 15.6, "mean_absolute_difference_in_changes_between_members_as_percent_of_their_mean_size": 18.5}, "RPBE against r²SCAN+rVV10": {"on_each_member's_sign": {"agree": 3, "disagree": 0}, "on_each_pair's_order": {"agree": 3, "disagree": 0}, "mean_difference": 0.8, "mean_absolute_difference_as_percent_of_the_mean_size": 67.0, "mean_absolute_difference_in_changes_between_members_as_percent_of_their_mean_size": 122.2}}}]}